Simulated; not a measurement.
{"formula": "BaNd2PtO5", "space_group": "P4/mbm", "property": "surface energy and band edges", "of": {"face": "(1 0 0)", "termination": "Nd, with 2 O at 0.23 Å beneath it as cut"}, "method": {"name": "r²SCAN on a slab, with HSE06 for the band edges that are marked so", "program": "our DFT code", "known_error": "In our tests on ten faces, ionisation energies were on average 0.4 eV off in HSE06 and 0.8 in r²SCAN, and up to 1.1 and 1.7 too low (MgO), and seven faces' affinities 0.3 and 0.4 eV off on average, and up to 0.9 and 1.2; the surface energy is untested."}, "notes": ["The band edges are the crystal's own, and leave out the face's states in the gap.", "The cut breaks 14.9 Nd–O (2.32 to 2.51 Å) and 9.9 Ba–O (3.02 Å) bonds per nm², for the two new faces together.", "The band edges leave out the 4f levels of Nd, which may really lie in the gap and set the ionisation energy or the affinity.", "The slab is bare and stoichiometric. A learned potential (PET-OMat) chose its cut and starting positions, from which r²SCAN relaxed it, with its middle held. A reconstruction may have been missed.", "The remaining notes are on the crystal's structure and ground state.", "Nd is calculated as trivalent, with its 4f electrons held in the core, so their moment and levels are left out. Its PAW file is pslibrary's, regenerated with an added f projector that was set by agreement with VASP.", "The gap in r²SCAN is usually too narrow, but the 4f levels that are left out, above all Pr's and Tb's, can really lie inside a wide gap, and make the real one narrower still.", "With spin–orbit coupling a gap in r²SCAN is usually too narrow, so it needn't be nearer the real one than the gap without.", "The ground state's values with spin–orbit coupling are our DFT code's without it, plus the changes that VASP finds in r²SCAN, since our DFT code can't add it with our PAW files that hold 4f electrons in the core."], "caution": "Some of these results are doubtful; see the notes after them.", "values": {"surface_energy_J_per_m2": 1.49, "ionisation_energy_eV": 3.39, "electron_affinity_eV": 0.56, "ionisation_energy_hse06_eV": 4.06, "electron_affinity_hse06_eV": 0.29, "gap_at_face_eV": 2.1, "empty_surface_states_below_conduction_bottom_eV": 0.72, "tensile_surface_stress_averaged_over_directions_N_per_m": 0.4, "outer_atoms_move_out_from_slab_middle_A": {"Nd": -0.21}}, "structure": {"cell": {"a": 6.781, "c": 5.937}, "sites": [["Ba", "2a", 0, 0, 0], ["Nd", "4h", 0.1732, 0.6732, 0.5], ["Pt", "2d", 0, 0.5, 0], ["O", "2b", 0, 0, 0.5], ["O", "8k", 0.3603, 0.8603, 0.2525]], "relaxed_in": "r²SCAN", "starting_structure": "a measured one from the Crystallography Open Database", "slab": {"atoms": 54, "thickness_A": 20.3, "surface_cell": {"a": 5.94, "b": 6.78, "gamma": 90.0}}}, "ground_state": {"method": "r²SCAN", "program": "our DFT code", "energy_above_hull_meV_per_atom": 0, "magnetic_order_without_4f_moments": "none"}, "notes_on_the_results": {"notes": ["The lowest of the face's empty states lies only 1.28 eV under the vacuum level, and so may reach well outside the face.", "The values leave out spin–orbit coupling, which takes the crystal's gap from 2.82 to 2.69 eV, and can move both band edges.", "Another cut of this face gives 1.68 J/m².", "The remaining notes are on the crystal's structure and ground state.", "The crystal's relaxation began in space group P-4b2 with 18 atoms in the primitive cell, and ended within 0.03 Å of the higher symmetry of space group P4/mbm.", "The ground state's band edges weren't searched for again with spin–orbit coupling, so its gap with that may be too wide."]}, "run_times": {"this_property": ["The learned potential PET-OMat, first guess at the structure, which DFT may not use (18 atoms): 11 s on 4 vCPUs (AMD EPYC).", "The learned potential PET-OMat, screening and relaxations of candidate slabs, 3 runs (at most 128 atoms): from 1.8 min (1 face) to 7.3 min (13 faces) on 16 vCPUs (AMD EPYC), summing to 11 min.", "Our DFT code, r²SCAN relaxation in a fixed cell, 8 runs (cell with vacuum): from 23 s (36 atoms, 9 k-points, 6 steps) to 1.7 min (108 atoms, 6 k-points, 7 steps) on 16 vCPUs (AMD EPYC), summing to 7.2 min.", "Our DFT code, r²SCAN single point, 9 runs (cell with vacuum): from 18 s (72 atoms, 2 k-points) to 82 s (108 atoms, 6 k-points) on 16 vCPUs (AMD EPYC), summing to 6.3 min.", "Our DFT code, r²SCAN single point, 8 runs: from 11 s (18 atoms, 48 k-points) to 48 s (54 atoms, 4 k-points, cell with vacuum) on 4 vCPUs (AMD EPYC), summing to 3.7 min.", "Our DFT code, r²SCAN single point with band energies, 4 runs (cell with vacuum): from 50 s (54 atoms, 25 k-points, bands at 22 k-points) to 2.5 min (108 atoms, 6 k-points, bands at 14 k-points) on 16 vCPUs (AMD EPYC), summing to 6.4 min.", "Our DFT code, r²SCAN single point with band energies, 2 runs (18 atoms, 36 k-points, bands at 1 k-point): 10 to 16 s each on 4 vCPUs (AMD EPYC).", "Our DFT code, HSE06 single point with band energies (18 atoms, 36 k-points, bands at 3 k-points): 1.9 min on 16 vCPUs (AMD EPYC).", "Our DFT code, HSE06 single point, 4 runs (cell with vacuum): from 6.0 min (36 atoms, 9 k-points) to 89 min (54 atoms, 4 k-points) on 16 vCPUs (AMD EPYC), summing to 2.3 h.", "Together these used 45 vCPU-hours.", "These runs were for 4 cuts of its faces together."]}}